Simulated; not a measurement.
{"formula": "CaZn7Al5", "space_group": "Imm2", "property": "orbital make-up of the electronic states", "method": {"name": "r²SCAN, with Löwdin's projections of the states", "program": "our DFT code", "known_error": "In our tests on 61 crystals, our DFT code and VASP agreed within 0.05 eV on a centre and 1 point on a share nine times in ten, but another choice of orbitals often changes a share by 10 to 60% of itself, and typically moves a centre by 0.1 eV, or by 0.3 for an early metal's d and 0.7 for a metal's p."}, "notes": ["Our DFT code projects the states on free atoms' orbitals, made orthogonal by Löwdin's method, and our own script averages over energy, so counts and shares are approximate.", "A shell's centre is the mean energy of the middle 80% of its filled states, over all its element's atoms, and its marks are the means around their 10% and 90% points. Its count includes its share of the bonds, so a formally empty shell has one too.", "In our tests against measurement (in arXiv:1505.05245 and arXiv:2007.11150), r²SCAN put the d states of Zn and Cd 1.6 to 3.2 eV too high.", "Energies are from the Fermi level, and states are counted down to −17 eV. A shell may have gaps between its marks, so its centre is a mean and needn't be a level. Weight in a distant band can pull a mark far out, and the centre too.", "Densities of states are of both spins, and are converged to about 5%, except beside narrow peaks and in dips. Those at the Fermi level are averaged over about 0.1 eV, so beside a steep edge they take in its tail.", "The empty d shell of Ca is projected on for the shares, and not for the counts.", "The d shell of Ca is wide enough to take in part of the neighbours' states, so its weight at the Fermi level can be too high."], "caution": "Some of these results are doubtful; see the notes after them.", "structure": {"cell": {"a": 5.553, "b": 8.857, "c": 8.73}, "sites": [["Ca", "2a", 0, 0, 0], ["Zn", "2a", 0, 0, 0.3497], ["Zn", "2a", 0, 0, 0.6437], ["Zn", "2b", 0, 0.5, 0.2833], ["Zn", "4d", 0, 0.2764, 0.4994], ["Zn", "4d", 0, 0.3543, 0.9967], ["Al", "2b", 0, 0.5, 0.7232], ["Al", "8e", 0.2483, 0.255, 0.2478]], "relaxed_in": "r²SCAN", "starting_structure": "a calculated one from the Alexandria database"}, "values": {"filled_shells": {"Zn 3d": {"electrons_per_atom": 10.0, "centre_eV": -7.97, "lower_mark_eV": -8.4, "upper_mark_eV": -7.5}, "Al 3p": {"electrons_per_atom": 3.0, "centre_eV": -4.24, "lower_mark_eV": -8.5, "upper_mark_eV": -1.1}}, "states_at_the_fermi_level_per_eV_per_atom": 0.29, "mean_states_per_eV_per_atom_in_ranges_from_the_fermi_level": {"−1.5 to 0 eV": 0.28, "−0.3 to 0 eV": 0.24, "0 to 0.3 eV": 0.33, "0 to 1.5 eV": 0.34}, "shares_at_the_fermi_level_percent": {"Al 3p": 31, "Ca 3d": 7, "Zn 3d": 2, "the rest": 60}, "states_at_the_fermi_level_per_eV_per_atom_of_its_element": {"Ca 3d": 0.26, "Zn 3d": 0.011, "Al 3p": 0.23}}, "ground_state": {"method": "r²SCAN", "program": "our DFT code", "energy_above_hull_meV_per_atom": 77, "magnetic_order": "none"}, "notes_on_the_results": {"notes": ["Within 1.5 eV of the Fermi level the density of states, per eV and atom and averaged over about 0.1 eV, is highest (0.39) at the upper end of that range. Within 1.5 eV of the Fermi level it is lowest (0.23) at −0.95 eV.", "The rest of the states lies in shells that aren't named, such as most elements' outer s, or in no orbital, as between the atoms. At the Fermi level it is so large that the named shells are a poor description. Most metals' empty p shells aren't projected on, so their neighbours' counts and shares take in part of that weight."]}, "run_times": {"this_property": ["Our DFT code, r²SCAN single point with density of states, 2 runs (13 atoms, 8×8×8 k-mesh, 14×14×14 k-mesh for the density of states): 71 to 88 s each on 16 vCPUs (AMD EPYC).", "Of these, the runs added for the analysis of the shells (methods run: r²SCAN) used 19 vCPU-minutes.", "Of these, the runs added for the analysis of the Fermi level (methods run: r²SCAN) used 23 vCPU-minutes.", "A calculation may also rest on runs that weren't added for it."]}}